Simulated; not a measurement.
{"formula": "Ba4SeS3", "space_group": "Cmmm", "property": "point defect", "of": {"defect": "Se vacancy"}, "method": {"name": "HSE06 supercell at one k-point, with the atoms held where r²SCAN+rVV10 left them after a search in PBEsol, and corrected for its size", "program": "VASP 6.6.1, with our DFT code for the band gap and the permittivities, and pydefect 0.10.1 for the correction", "known_error": "Seven anion vacancies' levels were 0.5 eV from measured ones on average."}, "notes": ["Charges from +2 to 0 were calculated, in a supercell of 48 atoms whose images lie 12.1 Å apart. There, at one mean-value k-point, away from Γ, VASP relaxed five defect structures with PBEsol, and then, with r²SCAN+rVV10, the best at each charge that the defect held. A relaxation stops, often at its first step in the second functional, once it is predicted to gain under 4 meV more in the first or 8 meV in the second, and that gain is counted. One that runs out of steps may have up to 50 meV left. The size correction (after Kumagai and Oba) uses a static permittivity of 12.7.", "The remaining notes are on the crystal's structure and ground state.", "The gap in r²SCAN+rVV10 is typically 20 to 30% too narrow, by our tests."], "caution": "Some of these results are doubtful; see the notes after them.", "structure": {"cell": {"a": 9.118, "b": 12.894, "c": 4.558}, "sites": [["Ba", "4g", 0.2446, 0, 0], ["Ba", "4j", 0, 0.2473, 0.5], ["Se", "2c", 0.5, 0, 0.5], ["S", "2d", 0, 0, 0.5], ["S", "4e", 0.25, 0.25, 0]], "relaxed_in": "r²SCAN+rVV10", "starting_structure": "a calculated one from the Alexandria database"}, "values": {"host_band_gap_eV": 2.99, "stable_charges": [2, 1, 0], "further_charges_may_be_stable": true, "transition_levels": [{"charges": "+2/+1", "above_valence_band_eV": 1.76, "below_conduction_band_eV": 1.23}, {"charges": "+1/0", "above_valence_band_eV": 2.9, "below_conduction_band_eV": 0.09}]}, "ground_state": {"method": "r²SCAN+rVV10", "program": "our DFT code", "energy_above_hull_meV_per_atom": 5, "magnetic_order": "none"}, "notes_on_the_results": {"notes": ["VASP then ran HSE06 on three of the defect's structures and on the perfect cell, with the atoms held. Those are the states that were stable in r²SCAN or might become so, and the hybrid hasn't tested any other charge. The valence-band top is the perfect cell's highest level, moved by r²SCAN's step from its k-point to the true top, and the gap of 3.0 eV is HSE06's by our DFT code.", "As the Fermi level rises through the gap, the defect's charge goes from +2 to +1, then 0. (+2/+1) lies 1.76 eV above the valence-band top and 1.23 eV below the conduction-band bottom. (+1/0) lies 2.90 eV above the valence-band top and 0.09 eV below the conduction-band bottom. No negative state was found to be stable in the gap.", "Counting from the valence-band top, the study from r²SCAN+rVV10's energies, in the same gap, has (+2/+1) at 1.60 eV; (+1/0) at 2.91 eV.", "At a charge of +2, its 6 nearest Ba (at first 3.26 Å away) move about 0.15 Å outwards. At a charge of +1, with one unpaired electron and 82% of the atoms' spin on six Ba, its 6 nearest Ba (at first 3.26 Å away) move about 0.05 Å outwards. At a charge of 0, its 6 nearest Ba (at first 3.26 Å away) move about 0.05 Å inwards.", "No run was made at a negative charge, since the search stops where PBEsol shows no level of the defect's own for more electrons, so such a state isn't ruled out.", "HSE06 often makes so wide a gap too narrow, by a few tenths of an eV or, in the widest, by over 2 eV, so levels may lie further from one edge or both than is given, and one just inside the true gap may be missed."]}, "run_times": {"this_property": ["Our DFT code, r²SCAN single point, 2 runs (8 atoms): 7 s (32 k-points) and 11 s (128 k-points) on 4 vCPUs (AMD EPYC).", "Our DFT code, r²SCAN single point with band energies, 2 runs (8 atoms, 32 k-points): 9 s (bands at 15 k-points) and 15 s (bands at 63 k-points) on 4 vCPUs (AMD EPYC).", "Our DFT code, HSE06 single point with band energies (8 atoms, 45 k-points, bands at 3 k-points): 53 s on 16 vCPUs (Intel Xeon).", "Our DFT code, r²SCAN single point with band energies (8 atoms, 105 k-points, bands at 4 k-points): 14 s on 4 vCPUs (Intel Xeon).", "Our DFT code, r²SCAN DFPT Γ-point phonons, permittivity and Born charges with their ground state (8 atoms, 54 k-points, further k-points of its own for the field's response): 37 s on 16 vCPUs (Intel Xeon).", "pydefect, finite-size charge corrections, 7 runs: 2 to 3 s each on 4 vCPUs (AMD EPYC), summing to 15 s.", "Its runs, timed or not, include those on the perfect crystal, and the semilocal search for the defect's structures."]}}